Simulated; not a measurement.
{"material": "In₀.₂₅Al₀.₀₆₂₅Ga₀.₆₈₇₅N/GaN on GaN(10−10)", "family": "junctions of wurtzite nitrides and oxides", "design": {"substrate": "GaN", "face": "10-10", "first": "In0.25Al0.0625Ga0.6875N", "second": "GaN"}, "junction": "In₀.₂₅Al₀.₀₆₂₅Ga₀.₆₈₇₅N/GaN on GaN(10−10)", "substrate": "GaN", "face": "10-10", "method": "VASP. Each layer is strained to the substrate's lattice and relaxed in r²SCAN+rVV10. Its band edges are HSE06's, plus the shift that spin–orbit coupling gives the valence edge in r²SCAN. A superlattice of the two, relaxed in r²SCAN, lines them up. An alloy's conduction edge is the centre of its lowest unfolded valley.", "check_against_measurements": {"summary": "Against ten measured wurtzite junctions, all with GaN or ZnO as one side, changes in the barrier for holes were worse than predicting none. That comes from ScAlN on GaN, which missed a second-hand value (Jin et al., 2020, as quoted by Lonergan et al., 2026) by 0.79 eV. Our DFT code gives the same barrier within 0.01, and the cause is unchecked. Scandium was left out of these rules after that was seen. The other nine missed by 0.07 on average, where their measured barriers average only 0.11 and none is over 0.25, so they miss the bar too. Of four barriers for electrons, two came out at about half the measured value, and one at over twice it. Larger barriers are unchecked, and the gaps weren't scored.", "properties": {"barrier for electrons": {"bar": "missed, with only four measured junctions against the six needed, which were 0.18 eV off on barriers that average 0.33", "least_change_taken_as_resolved": "0.35 eV"}, "barrier for holes": {"bar": "missed, with an error in a change of 0.25 eV, or 0.09 without one junction with scandium, where predicting no change has 0.17 and the bar is half of that", "least_change_taken_as_resolved": "0.35 eV"}}, "failed": {"barrier for holes, counting one junction with scandium, which was then left out of the family": "an error in a change of 0.25 eV, against a bar of 0.09 and 0.17 for predicting no change"}}, "limits": "The atoms are at rest and the interfaces abrupt. Each layer is taken as coherent and uniform, whether or not it could be grown so. This method's gaps are mostly too small, by up to about 0.3 eV in cubic III–V compounds, 0.5 in cubic II–VI ones and 0.9 in ZnO, so it can close a narrow gap that is really open. An alloy's small cell can split its top valence bands without any strain, which lifts its valence edge. The small cell also mixes the valleys, so the conduction edge can lie 0.3 eV above the cell's lowest level, and is then uncertain by about 0.1. ", "definition": "A barrier is the step in energy that a carrier meets in passing from the first layer into the second, as the mean of the superlattice's two interfaces. For electrons it is the second layer's conduction edge less the first's, and for holes the first layer's valence edge less the second's.", "barriers_eV": {"HSE06": {"electrons": 0.515, "holes": 0.244}, "HSE06 with spin–orbit coupling": {"electrons": 0.515, "holes": 0.241}}, "alignment_as_calculated": "of type I, with both carriers in the first layer, though its smaller barrier is near enough to zero for the method's error to change the type", "first_layer": {"material": "In0.25Al0.0625Ga0.6875N", "cell": "one special quasirandom structure of 32 atoms", "unstrained_a_by_Vegards_law_A": 3.267, "mean_strain_in_plane_percent": -2.43, "strain_along_growth_axis_percent": 1.96, "mean_tensile_stress_in_plane_GPa": -9.0, "mean_bond_lengths_A": {"Al–N": 1.897, "Ga–N": 1.947, "In–N": 2.094}, "band_gap_eV": {"HSE06": 2.465, "HSE06 with spin–orbit coupling": 2.466}, "HSE06_valleys_above_conduction_edge_eV": {"Γ": [0.0], "U": [2.46, 2.63, 2.47], "M": [3.09, 3.75, 3.13], "K": [3.62]}, "r2SCAN_splitting_of_top_two_valence_bands_by_strain_and_the_cells_low_symmetry_eV": 0.165, "structure_before_relaxing": {"cell_A": [[10.362, 0.0, 0.0], [0.0, 6.364, 0.0], [0.0, -3.182, 5.743]], "symbols": ["In", "N", "Ga", "N", "Ga", "N", "Ga", "N", "Ga", "N", "Ga", "N", "Ga", "N", "Ga", "N", "Ga", "N", "Al", "N", "In", "N", "Ga", "N", "Ga", "N", "In", "N", "In", "N", "Ga", "N"], "positions_A": [[1.295, 0.0, 1.914], [3.238, 0.0, 1.914], [3.886, 1.591, 0.957], [0.648, 1.591, 0.957], [1.295, -1.591, 4.786], [3.238, -1.591, 4.786], [3.886, 0.0, 3.829], [0.648, 0.0, 3.829], [1.295, 3.182, 1.914], [3.238, 3.182, 1.914], [3.886, 4.773, 0.957], [0.648, 4.773, 0.957], [1.295, 1.591, 4.786], [3.238, 1.591, 4.786], [3.886, 3.182, 3.829], [0.648, 3.182, 3.829], [6.476, 0.0, 1.914], [8.419, 0.0, 1.914], [9.067, 1.591, 0.957], [5.829, 1.591, 0.957], [6.476, -1.591, 4.786], [8.419, -1.591, 4.786], [9.067, 0.0, 3.829], [5.829, 0.0, 3.829], [6.476, 3.182, 1.914], [8.419, 3.182, 1.914], [9.067, 4.773, 0.957], [5.829, 4.773, 0.957], [6.476, 1.591, 4.786], [8.419, 1.591, 4.786], [9.067, 3.182, 3.829], [5.829, 3.182, 3.829]]}, "structure_after_relaxing": {"cell_A": [[10.362, 0.0, 0.0], [0.0, 6.364, 0.0], [0.0, -3.182, 5.769]], "symbols": ["In", "N", "Ga", "N", "Ga", "N", "Ga", "N", "Ga", "N", "Ga", "N", "Ga", "N", "Ga", "N", "Ga", "N", "Al", "N", "In", "N", "Ga", "N", "Ga", "N", "In", "N", "In", "N", "Ga", "N"], "positions_A": [[1.29, 0.031, 1.944], [3.382, -0.002, 1.934], [3.881, 1.596, 0.962], [0.55, 1.695, 0.897], [1.258, -1.582, 4.845], [3.222, -1.593, 4.85], [3.843, -0.018, 3.833], [0.653, 0.004, 3.941], [1.303, 3.171, 1.904], [3.233, 3.166, 1.927], [3.88, 4.754, 0.972], [0.772, 4.687, 0.872], [1.326, 1.589, 4.809], [3.281, 1.584, 4.831], [3.79, 3.19, 3.817], [0.721, 3.187, 3.805], [6.438, 0.017, 1.952], [8.411, 0.128, 1.991], [9.043, 1.608, 0.984], [5.804, 1.595, 1.038], [6.485, -1.607, 4.821], [8.603, -1.604, 4.876], [9.089, 0.003, 3.841], [5.74, -0.024, 3.712], [6.438, 3.162, 1.955], [8.385, 3.056, 2.0], [9.035, 4.761, 0.948], [5.836, 4.766, 1.054], [6.41, 1.603, 4.797], [8.51, 1.607, 4.693], [9.13, 3.18, 3.812], [5.688, 3.202, 3.692]]}}, "second_layer": {"material": "GaN", "cell": "four atoms", "unstrained_a_by_Vegards_law_A": 3.182, "mean_strain_in_plane_percent": 0.0, "strain_along_growth_axis_percent": -0.0, "mean_tensile_stress_in_plane_GPa": 0.0, "mean_bond_lengths_A": {"Ga–N": 1.947}, "band_gap_eV": {"HSE06": 3.224, "HSE06 with spin–orbit coupling": 3.222}, "HSE06_valleys_above_conduction_edge_eV": {"Γ": [-0.0], "U": [2.18, 2.18, 2.18], "K": [3.11], "M": [3.15, 3.15, 3.15]}, "r2SCAN_splitting_of_top_two_valence_bands_eV": 0.004, "structure_before_relaxing": {"cell_A": [[5.181, 0.0, 0.0], [0.0, 3.182, 0.0], [0.0, -1.591, 2.756]], "symbols": ["Ga", "N", "Ga", "N"], "positions_A": [[1.295, 0.0, 1.837], [3.238, 0.0, 1.837], [3.886, 1.591, 0.919], [0.648, 1.591, 0.919]]}, "structure_after_relaxing": {"cell_A": [[5.181, 0.0, 0.0], [0.0, 3.182, 0.0], [0.0, -1.591, 2.756]], "symbols": ["Ga", "N", "Ga", "N"], "positions_A": [[1.291, 0.0, 1.837], [3.243, 0.0, 1.837], [3.881, 1.591, 0.919], [0.652, 1.591, 0.919]]}}, "superlattice_before_relaxing": {"cell_A": [[10.362, 0.0, 0.0], [0.0, 6.364, 0.0], [0.0, 0.0, 22.561]], "symbols": ["In", "N", "Ga", "N", "Ga", "N", "Ga", "N", "Ga", "N", "Ga", "N", "Ga", "N", "Ga", "N", "Ga", "N", "Al", "N", "In", "N", "Ga", "N", "Ga", "N", "In", "N", "In", "N", "Ga", "N", "In", "N", "Ga", "N", "Ga", "N", "Ga", "N", "Ga", "N", "Ga", "N", "Ga", "N", "Ga", "N", "Ga", "N", "Al", "N", "In", "N", "Ga", "N", "Ga", "N", "In", "N", "In", "N", "Ga", "N", "Ga", "N", "Ga", "N", "Ga", "N", "Ga", "N", "Ga", "N", "Ga", "N", "Ga", "N", "Ga", "N", "Ga", "N", "Ga", "N", "Ga", "N", "Ga", "N", "Ga", "N", "Ga", "N", "Ga", "N", "Ga", "N", "Ga", "N", "Ga", "N", "Ga", "N", "Ga", "N", "Ga", "N", "Ga", "N", "Ga", "N", "Ga", "N", "Ga", "N", "Ga", "N", "Ga", "N", "Ga", "N", "Ga", "N", "Ga", "N", "Ga", "N", "Ga", "N"], "positions_A": [[1.29, 0.031, 1.944], [3.382, 6.362, 1.934], [3.881, 1.596, 0.962], [0.55, 1.695, 0.897], [1.258, 4.782, 4.845], [3.222, 4.771, 4.85], [3.843, 6.346, 3.833], [0.653, 0.004, 3.941], [1.303, 3.171, 1.904], [3.233, 3.166, 1.927], [3.88, 4.754, 0.972], [0.772, 4.687, 0.872], [1.326, 1.589, 4.809], [3.281, 1.584, 4.831], [3.79, 3.19, 3.817], [0.721, 3.187, 3.805], [6.438, 0.017, 1.952], [8.411, 0.128, 1.991], [9.043, 1.608, 0.984], [5.804, 1.595, 1.038], [6.485, 4.757, 4.821], [8.603, 4.76, 4.876], [9.089, 0.003, 3.841], [5.74, 6.34, 3.712], [6.438, 3.162, 1.955], [8.385, 3.056, 2.0], [9.035, 4.761, 0.948], [5.836, 4.766, 1.054], [6.41, 1.603, 4.797], [8.51, 1.607, 4.693], [9.13, 3.18, 3.812], [5.688, 3.202, 3.692], [1.29, 3.213, 7.713], [3.382, 3.18, 7.703], [3.881, 4.778, 6.731], [0.55, 4.877, 6.666], [1.258, 1.6, 10.614], [3.222, 1.589, 10.619], [3.843, 3.164, 9.602], [0.653, 3.186, 9.71], [1.303, 6.353, 7.673], [3.233, 6.348, 7.696], [3.88, 1.572, 6.741], [0.772, 1.505, 6.641], [1.326, 4.771, 10.578], [3.281, 4.766, 10.6], [3.79, 0.008, 9.586], [0.721, 0.005, 9.574], [6.438, 3.199, 7.721], [8.411, 3.31, 7.761], [9.043, 4.79, 6.754], [5.804, 4.777, 6.807], [6.485, 1.575, 10.59], [8.603, 1.578, 10.646], [9.089, 3.185, 9.611], [5.74, 3.158, 9.481], [6.438, 6.344, 7.724], [8.385, 6.238, 7.769], [9.035, 1.579, 6.717], [5.836, 1.584, 6.823], [6.41, 4.785, 10.567], [8.51, 4.789, 10.462], [9.13, 6.362, 9.581], [5.688, 0.02, 9.461], [1.291, 0.0, 13.376], [3.243, -0.0, 13.376], [3.881, 1.591, 12.457], [0.652, 1.591, 12.457], [1.291, 4.773, 16.131], [3.243, 4.773, 16.131], [3.881, 6.364, 15.213], [0.652, 0.0, 15.213], [1.291, 3.182, 18.887], [3.243, 3.182, 18.887], [3.881, 4.773, 17.968], [0.652, 4.773, 17.968], [1.291, 1.591, 21.643], [3.243, 1.591, 21.643], [3.881, 3.182, 20.724], [0.652, 3.182, 20.724], [1.291, 3.182, 13.376], [3.243, 3.182, 13.376], [3.881, 4.773, 12.457], [0.652, 4.773, 12.457], [1.291, 1.591, 16.131], [3.243, 1.591, 16.131], [3.881, 3.182, 15.213], [0.652, 3.182, 15.213], [1.291, 0.0, 18.887], [3.243, -0.0, 18.887], [3.881, 1.591, 17.968], [0.652, 1.591, 17.968], [1.291, 4.773, 21.643], [3.243, 4.773, 21.643], [3.881, 6.364, 20.724], [0.652, -0.0, 20.724], [6.472, 0.0, 13.376], [8.424, -0.0, 13.376], [9.062, 1.591, 12.457], [5.833, 1.591, 12.457], [6.472, 4.773, 16.131], [8.424, 4.773, 16.131], [9.062, 6.364, 15.213], [5.833, 0.0, 15.213], [6.472, 3.182, 18.887], [8.424, 3.182, 18.887], [9.062, 4.773, 17.968], [5.833, 4.773, 17.968], [6.472, 1.591, 21.643], [8.424, 1.591, 21.643], [9.062, 3.182, 20.724], [5.833, 3.182, 20.724], [6.472, 3.182, 13.376], [8.424, 3.182, 13.376], [9.062, 4.773, 12.457], [5.833, 4.773, 12.457], [6.472, 1.591, 16.131], [8.424, 1.591, 16.131], [9.062, 3.182, 15.213], [5.833, 3.182, 15.213], [6.472, 0.0, 18.887], [8.424, -0.0, 18.887], [9.062, 1.591, 17.968], [5.833, 1.591, 17.968], [6.472, 4.773, 21.643], [8.424, 4.773, 21.643], [9.062, 6.364, 20.724], [5.833, -0.0, 20.724]]}, "superlattice_after_relaxing": {"cell_A": [[10.362, 0.0, 0.0], [0.0, 6.364, 0.0], [0.0, 0.0, 22.561]], "symbols": ["In", "N", "Ga", "N", "Ga", "N", "Ga", "N", "Ga", "N", "Ga", "N", "Ga", "N", "Ga", "N", "Ga", "N", "Al", "N", "In", "N", "Ga", "N", "Ga", "N", "In", "N", "In", "N", "Ga", "N", "In", "N", "Ga", "N", "Ga", "N", "Ga", "N", "Ga", "N", "Ga", "N", "Ga", "N", "Ga", "N", "Ga", "N", "Al", "N", "In", "N", "Ga", "N", "Ga", "N", "In", "N", "In", "N", "Ga", "N", "Ga", "N", "Ga", "N", "Ga", "N", "Ga", "N", "Ga", "N", "Ga", "N", "Ga", "N", "Ga", "N", "Ga", "N", "Ga", "N", "Ga", "N", "Ga", "N", "Ga", "N", "Ga", "N", "Ga", "N", "Ga", "N", "Ga", "N", "Ga", "N", "Ga", "N", "Ga", "N", "Ga", "N", "Ga", "N", "Ga", "N", "Ga", "N", "Ga", "N", "Ga", "N", "Ga", "N", "Ga", "N", "Ga", "N", "Ga", "N", "Ga", "N", "Ga", "N"], "positions_A": [[1.291, 0.026, 1.928], [3.391, 6.361, 1.939], [3.908, 1.598, 0.986], [0.517, 1.704, 0.917], [1.273, 4.779, 4.838], [3.237, 4.771, 4.838], [3.852, 6.348, 3.828], [0.667, 0.003, 3.936], [1.3, 3.168, 1.92], [3.239, 3.169, 1.935], [3.913, 4.755, 0.986], [0.737, 4.67, 0.893], [1.336, 1.587, 4.81], [3.294, 1.584, 4.826], [3.799, 3.189, 3.812], [0.728, 3.183, 3.816], [6.445, 0.015, 1.883], [8.41, 0.121, 2.013], [9.003, 1.612, 1.02], [5.842, 1.596, 0.926], [6.492, 4.756, 4.776], [8.608, 4.761, 4.88], [9.1, 0.003, 3.851], [5.749, 6.341, 3.655], [6.44, 3.165, 1.89], [8.376, 3.064, 2.03], [8.999, 4.758, 0.95], [5.88, 4.766, 0.926], [6.42, 1.602, 4.758], [8.522, 1.605, 4.712], [9.137, 3.18, 3.825], [5.695, 3.2, 3.638], [1.302, 3.214, 7.72], [3.395, 3.184, 7.681], [3.897, 4.777, 6.708], [0.565, 4.871, 6.659], [1.295, 1.574, 10.576], [3.251, 1.589, 10.55], [3.859, 3.182, 9.572], [0.665, 3.185, 9.728], [1.32, 6.351, 7.654], [3.25, 6.348, 7.669], [3.898, 1.576, 6.727], [0.78, 1.509, 6.643], [1.297, 4.791, 10.584], [3.251, 4.771, 10.555], [3.811, -0.004, 9.549], [0.726, -0.001, 9.544], [6.454, 3.206, 7.706], [8.427, 3.326, 7.771], [9.057, 4.789, 6.746], [5.82, 4.776, 6.773], [6.471, 1.575, 10.576], [8.588, 1.576, 10.537], [9.102, 3.207, 9.619], [5.762, 3.184, 9.475], [6.451, 6.339, 7.705], [8.395, 6.222, 7.772], [9.041, 1.579, 6.738], [5.858, 1.586, 6.801], [6.47, 4.787, 10.587], [8.583, 4.79, 10.589], [9.14, 6.34, 9.577], [5.714, -0.004, 9.452], [1.291, 0.002, 13.38], [3.23, 0.001, 13.37], [3.846, 1.589, 12.435], [0.675, 1.578, 12.431], [1.282, 4.773, 16.133], [3.234, 4.773, 16.142], [3.875, 6.363, 15.216], [0.643, -0.0, 15.21], [1.283, 3.18, 18.881], [3.233, 3.18, 18.909], [3.872, 4.774, 17.99], [0.643, 4.777, 17.972], [1.252, 1.614, 21.679], [3.212, 1.592, 21.714], [3.865, 3.168, 20.757], [0.642, 3.181, 20.706], [1.287, 3.181, 13.358], [3.227, 3.18, 13.366], [3.844, 4.774, 12.439], [0.679, 4.786, 12.438], [1.284, 1.591, 16.127], [3.234, 1.591, 16.137], [3.873, 3.183, 15.213], [0.645, 3.183, 15.199], [1.279, 0.003, 18.904], [3.23, 0.002, 18.916], [3.869, 1.589, 17.982], [0.647, 1.588, 17.964], [1.314, 4.753, 21.635], [3.266, 4.77, 21.69], [3.862, 6.376, 20.764], [0.647, 0.003, 20.752], [6.462, 0.0, 13.447], [8.42, 0.004, 13.356], [9.092, 1.587, 12.423], [5.785, 1.589, 12.578], [6.465, 4.772, 16.172], [8.419, 4.772, 16.132], [9.055, 6.364, 15.206], [5.825, -0.001, 15.27], [6.46, 3.177, 18.907], [8.413, 3.166, 18.88], [9.052, 4.774, 17.98], [5.825, 4.774, 18.003], [6.473, 1.592, 21.665], [8.431, 1.594, 21.747], [9.052, 3.16, 20.718], [5.811, 3.163, 20.735], [6.463, 3.181, 13.442], [8.424, 3.179, 13.347], [9.096, 4.778, 12.447], [5.781, 4.774, 12.585], [6.463, 1.592, 16.167], [8.416, 1.592, 16.118], [9.056, 3.183, 15.202], [5.825, 3.183, 15.266], [6.461, 0.006, 18.911], [8.417, 0.017, 18.886], [9.058, 1.591, 17.954], [5.819, 1.59, 17.993], [6.425, 4.772, 21.622], [8.355, 4.773, 21.507], [9.053, 6.389, 20.727], [5.81, 0.018, 20.739]]}, "run_times": ["r²SCAN+rVV10 relaxation of a strained layer in VASP, 2 runs (4 to 32 atoms): 87 to 1,717 s each on 16 vCPUs (AMD EPYC, Intel Xeon).", "r²SCAN and HSE06 levels of a strained layer in VASP, 2 runs (4 to 32 atoms): 257 to 6,117 s each on 16 vCPUs (AMD EPYC).", "r²SCAN levels of a strained layer, without and with spin–orbit coupling, in VASP, 2 runs (4 to 32 atoms): 47 to 914 s each on 16 vCPUs (AMD EPYC).", "r²SCAN relaxation of the superlattice in VASP (128 atoms): 5,201 s on 60 vCPUs (Intel Xeon)."]}